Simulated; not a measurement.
{"formula": "GdSeCl", "space_group": "Pmmn", "property": "altermagnetism and spin splitting", "method": {"name": "r²SCAN+rVV10", "program": "dft", "known_error": "Its classing of a given order agreed with a second analysis for all 137 antiferromagnets in our tests, so it is as sure as the calculated order and structure."}, "notes": ["The remaining notes are on the crystal's structure and ground state.", "The gap in r²SCAN+rVV10 is typically 20 to 30% too narrow, by our tests.", "r²SCAN+rVV10 can choose the wrong magnetic order, or give one to a crystal that really has none."], "caution": "The crystal's structure or ground state is in some doubt; see the notes after the results.", "values": {"is_altermagnet": false, "largest_spin_moment_within_a_sphere_μB": 6.96}, "structure": {"origin_choice": 2, "cell": {"a": 4.112, "b": 5.642, "c": 7.548}, "sites": [["Gd", "2a", 0.25, 0.25, 0.1623], ["Se", "2b", 0.25, 0.75, 0.1079], ["Cl", "2b", 0.25, 0.75, 0.607]], "relaxed_in": "r²SCAN+rVV10", "starting_structure": "a calculated one, made by putting other elements into a structure from the Materials Project or the Crystallography Open Database and relaxing it with the learned potential PET-OMat"}, "ground_state": {"method": "r²SCAN+rVV10", "program": "dft", "energy_above_hull_meV_per_atom": 40, "magnetic_order": "antiferromagnetic"}, "notes_on_the_results": {"notes": ["In the calculated order, spins are opposed in all of the Gd–Gd pairs at 4.11 Å and in half at 4.26 Å. The real crystal's pattern can be another.", "It isn't an altermagnet, since a translation takes one spin's atoms to the other's, which makes the two spins' bands the same at every k-point. None of the orders that were searched is one.", "The remaining notes are on the crystal's structure and ground state.", "Another structure of this formula, one built by analogy with a form of LaSeCl, in space group Pnma, lies 19 meV per atom below the crystal."]}}